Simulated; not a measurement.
{"formula": "Li4GeO4", "space_group": "Cmcm", "property": "point defect", "of": {"defect": "interstitial H"}, "method": {"name": "r²SCAN supercell at one k-point, searched from several starting structures in PBEsol, corrected for its size, and set against HSE06's band edges", "program": "VASP 6.6.1, with our DFT code for the band edges and the permittivity, and pydefect 0.10.1 for the correction", "known_error": "Hydrogen's levels were 0.07 eV from measured ones on average in eight semiconductors, though in wide gaps it came out deep where a shallow state is also seen; formation energies were 0.5 eV off for Schottky and Frenkel pairs, nearly all in halides, and a like calculation of neutral oxygen vacancies was 0.8 eV off."}, "notes": ["Charges from +1 to −1 were calculated, in a supercell of 72 atoms whose images lie 9.5 Å apart. There, at one mean-value k-point, away from Γ, VASP relaxed twelve defect structures with PBEsol, and then, with r²SCAN, the best at each charge that the defect held. A relaxation stops, often at its first step in the second functional, once it is predicted to gain under 4 meV more in the first or 8 meV in the second, and that gain is counted. One that runs out of steps may have up to 50 meV left. The size correction (after Kumagai and Oba) uses a static permittivity of 6.5 to 7.4 by axis.", "Only its likeliest places were calculated, so a lower one may have been missed. Only the nearest neighbours are listed, so longer bonds may be left out. HSE06 often makes so wide a gap too narrow, by a few tenths of an eV or, in the widest, by over 2 eV, so levels may lie further from one edge or both than is given, and one just inside the true gap may be missed. The edges' error also passes into the formation energies of charged states, and of those with a shallow or localised carrier.", "The remaining notes are on the crystal's structure and ground state.", "The gap in r²SCAN is typically 20 to 30% too narrow, by our tests."], "caution": "The crystal's structure or ground state is in some doubt; see the notes after the results.", "values": {"host_band_gap_eV": 6.19, "stable_charges": [1, -1], "transition_levels": [{"charges": "+1/-1", "above_valence_band_eV": 4.42, "below_conduction_band_eV": 1.77}], "formation_energy_with_fermi_level_at_valence_band_top_eV": {"+1": -1.77, "0": 3.24, "-1": 7.07}, "formation_energy_with_fermi_level_in_mid_gap_eV": 1.33, "growth_for_these_energies": {"favours_the_defect": "most", "chemical_potentials_from_elements_at_0_K_eV": {"H": -0.71}, "in_equilibrium_with": ["H₂ gas at 1000 K and 1 bar"]}}, "structure": {"cell": {"a": 7.754, "b": 7.307, "c": 6.038}, "sites": [["Li", "8e", 0.1612, 0, 0], ["Li", "8g", 0.1474, 0.2721, 0.25], ["Ge", "4c", 0, 0.6601, 0.25], ["O", "8f", 0, 0.2042, 0.5067], ["O", "8g", 0.1951, 0.5366, 0.25]], "relaxed_in": "r²SCAN", "starting_structure": "a measured one from the Crystallography Open Database"}, "ground_state": {"method": "r²SCAN", "program": "our DFT code", "energy_above_hull_meV_per_atom": 0, "magnetic_order": "none"}, "notes_on_the_results": {"notes": ["Aligned by the mean electrostatic potential, HSE06's valence-band top lies 0.83 eV below r²SCAN's, and its conduction-band bottom 0.31 eV above r²SCAN's, whose gap is 5.05 eV with the supercell's settings. Unless it is said below, a deep level stays put while those edges move, so its depth changes by that edge's shift.", "The level (+1/−1) takes more than one electron at once (negative U), and there the charge 0 lies 0.59 eV higher.", "At a charge of +1, it has 1 O at 1.05 Å. At a charge of −1, it has 2 Ge at 1.73 Å.", "H₂ is taken as no richer than at 1000 K and 1 bar, and all else is at 0 K. Steam and hydrogen's other gaseous compounds are counted only as solids at 0 K, so in a crystal that hydrogen reduces easily the true formation energy is higher. With the Fermi level less than 1.77 eV above the valence-band top its energy is below zero, so it would form until it had pushed the Fermi level back.", "The remaining notes are on the crystal's structure and ground state.", "Learned potentials relaxed some other structures of this formula and put them higher, and DFT didn't calculate them, so one may still be lower."]}, "run_times": {"this_property": ["Our DFT code, r²SCAN single point (18 atoms, 60 k-points): 8 s on 4 vCPUs (Intel Xeon 6975P-C).", "Our DFT code, HSE06 single point (18 atoms, 32 k-points): 9 s on 16 vCPUs (AMD EPYC 9R45).", "Our DFT code, r²SCAN single point with band energies (18 atoms, 108 k-points, bands at 4 k-points): 9 s on 4 vCPUs (Intel Xeon 6975P-C).", "Our DFT code, r²SCAN DFPT Γ-point phonons, permittivity and Born charges with their ground state (18 atoms, 60 k-points, further k-points of its own for the field's response): 24 s on 16 vCPUs (AMD EPYC).", "pydefect, finite-size charge corrections, 12 runs: 2 to 3 s each on 4 vCPUs, summing to 28 s.", "Its runs, timed or not, include those on the perfect crystal, and any on an element, but not those behind its hull of competing phases."]}}